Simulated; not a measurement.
{"formula": "Y2Ni4CuGa3", "space_group": "P-4m2", "property": "plasma frequency and Fermi velocity", "method": {"name": "r²SCAN", "program": "The DFT code and BoltzTraP2 26.3.1", "known_error": "In our tests on 28 metals, its plasma frequencies missed the measured ones by 13% in the median and were mostly too high, most of all in the magnets Fe and FeSn, at 1.7 and 2.6 times the measured."}, "notes": ["BoltzTraP2 interpolated the bands from 315 irreducible k-points. The sums over the Fermi surface are at 300 K, without spin–orbit coupling. The plasma frequency is Drude's, unscreened. All electrons are taken to have one mean free path λ, which isn't calculated. Correlations that make electrons heavier are left out."], "values": {"plasma_frequency_eV": 4.19, "rms_fermi_velocity_1e5_m_per_s": 4.19, "resistivity_times_mean_free_path_1e-16_ohm_m2": 12.9, "lowest_plasma_frequency_eV": 3.3, "highest_plasma_frequency_eV": 4.58, "resistivity_times_mean_free_path_along_best_axis_1e-16_ohm_m2": 10.5, "resistivity_times_mean_free_path_along_worst_axis_1e-16_ohm_m2": 23.9}, "structure": {"cell": {"a": 3.867, "c": 10.462}, "sites": [["Y", "2g", 0, 0.5, 0.2586], ["Ni", "1a", 0, 0, 0], ["Ni", "1b", 0.5, 0.5, 0], ["Ni", "2g", 0, 0.5, 0.6397], ["Cu", "1c", 0.5, 0.5, 0.5], ["Ga", "1d", 0, 0, 0.5], ["Ga", "2g", 0, 0.5, 0.868]], "relaxed_in": "r²SCAN", "starting_structure": "a calculated one from the Alexandria database"}, "ground_state": {"method": "r²SCAN", "program": "dft", "energy_above_hull_meV_per_atom": 43, "magnetic_order": "none"}, "notes_on_the_results": {"notes": ["The plasma frequency is 4.58 eV in the ab plane and 3.30 along c, with a root mean square of 4.19. On their own k-mesh, these sums have 0.60 states per eV and atom at the Fermi level.", "The resistivity times λ is 10.5 × 10⁻¹⁶ Ω m² in the ab plane and 23.9 along c, with a harmonic mean of 12.9."]}, "run_times": {"this_property": ["r²SCAN single point with band energies (10 atoms, 294 k-points, bands at 56 k-points): 29 s on 4 vCPUs (AMD EPYC).", "r²SCAN single point with band energies, 4 runs (10 atoms, 294 k-points): from 15 s (bands at 140 k-points) to 39 s (bands at 320 k-points) on 16 vCPUs, summing to 1.7 min.", "BoltzTraP2, band interpolation and Boltzmann transport, 3 runs (10 atoms): from 5 s (9 bands, 56 irreducible k-points) to 5 s (10 bands, 315 irreducible k-points) on 4 vCPUs (Intel Xeon), summing to 15 s.", "Together these used 30 vCPU-minutes."]}}